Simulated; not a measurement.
{"material": "rutile TiO₂ with 2 In for Ti and 1 O vacancy in 12 formula units, in the lowest arrangement found, stress-free", "wanted": "its permittivity, soft modes and gap, as a capacitor's dielectric", "series": ["rutile TiO₂ with 2 M for Ti and 1 O vacancy in 12 formula units, in the lowest arrangement found, stress-free: M changes", "rutile TiO₂ with n times 2 In for Ti and 1 O vacancy, in the lowest arrangement found, stress-free: the share changes"], "method": "Plane-wave PAW DFT in VASP 6.6.1 (a patched build, r10 and r13), at 0 K and without spin, in a neutral periodic cell, Ti₁₀In₂O₂₃. It has a cutoff of 600 eV, mostly the GW potentials, a correction for Pulay stress, and 8 k-points, moved a quarter of a step off Γ. The learned potential PET-MAD relaxed all 38 distinct arrangements of the added and missing atoms. It then searched for distortions from 212 shaken starts, and PBEsol relaxed its lowest 6 minima and went on from the lowest. The arrangements had two searches, of which the second and longer favoured symmetric ones, and replaced the first only if PBEsol put it 3 meV per formula unit lower. As the cell repeats, its added In atoms form endless sheets of sites under 4.7 Å apart. Each functional relaxed the atoms and the lattice itself, and went on downhill wherever a vibration at Γ was unstable, alone or with a strain, whose stiffness was taken from the learned potential. So only distortions with this cell's period were tried. Force constants are by central differences: along all 102 directions in PBEsol, and along the soft and polar ones (16 in r²SCAN+rVV10 and 22 in the LDA) in the others, with PBEsol's between the rest. Optical permittivities and Born charges are by perturbation theory, which VASP doesn't have for meta-GGAs. So each permittivity that is labelled r²SCAN+rVV10 has that functional's structure and forces, but PBEsol's optical part and Born charges on that structure. For fields of 1 MV/cm, the atoms are relaxed at fixed strain under the field's forces on their zero-field Born charges, with the symmetry that the field leaves. Gaps are on a finer mesh through Γ. A hybrid's is for the r²SCAN+rVV10 structure, as PBEsol's gap there plus the hybrid's change from it on a coarse mesh. The dielectric-dependent hybrid is PBE0 with its share of exact exchange set to 1 over PBEsol's mean optical permittivity there.", "definitions": "Permittivities are relative and at fixed strain, for one domain with classical ions at 0 K, and have no part from moving walls, hopping defects or carriers. a, b and c are the conventional axes of the ideal rutile structure, as this cell deforms them. Where it shears them, values along a, b and c are along the three perpendicular directions that lie nearest to them. A mean is a third of the trace. A numerical range is for every force constant being 0.1 eV/Å² stiffer or softer, and a permittivity is given as over a value where a direction that carries a dipole is too flat to resolve. The permittivity between two fields is the change in electric displacement over the change in field, each applied to the relaxed cell. An axis's soft mode is the lowest transverse vibration that gives at least a tenth of the ions' permittivity along it, or else the one that gives most. Where several give about a tenth, a slight change in the forces can change which that is. A negative frequency is an imaginary one. A polar distortion is one that allows a polarisation which the ions on their ideal sites wouldn't, and may be only a dopant's off-centring. Shifts are from the nearest ideal sites, less the anions' mean shift. Their polarisation has no part from the electrons, and includes that of the atoms that move around a dopant or vacancy, which isn't ferroelectricity. Space groups hold within 0.012 Å, and coordinations are Hoppe's effective ones. A cell's framework is the bonds of the cations on Ti's sites, up to 1.3 times each one's mean length. The cell counts as its phase while it keeps most of the ideal framework's bonds, gains few others, and keeps roughly its shape, so it may be tilted, distorted, or rebuilt around a dopant.", "known_errors": ["Against measurements, where the first method is judged by marks that were set beforehand. In these checks alone, a cell with any polar distortion counts as having a 1/ε of 0, since none of the measured crystals is ferroelectric.", "1/ε of rutile, anatase, SnO₂ and GeO₂ at room temperature, in r²SCAN+rVV10, PBEsol and the LDA: 7 values are off by a mean 27%, 31% and 21%, or with signs −23%, −31% and −19% (mark 20%). That misses.", "1/ε of rutile, titanates and BaZrO₃ under 50 K, in r²SCAN+rVV10, PBEsol and the LDA: 6 values are off by a mean 32%, 49% and 31%, or with signs −27%, −49% and −2.7% (mark 20%). That misses.", "1/ε between undoped oxides or their axes, in r²SCAN+rVV10, PBEsol and the LDA: 20 changes are off by 23%, 24% and 26% of their mean size (mark 50%); the sign is right in 20, 20 and 20 of 20 (mark 80%). That passes. Scored again afterwards, with each polar cell's own permittivity: 20 changes are off by 24%, 26% and 26% of their mean size; the sign is right in 20, 19 and 20 of 20.", "1/ε with doping or alloying, in rutile, perovskites and MgO, where Al in rutile has only a sign, in r²SCAN+rVV10, PBEsol and the LDA: 7 changes are off by 132%, 122% and 136% of their mean size (mark 50%); the sign is right in 8, 5 and 7 of 10 (mark 80%). That misses. Scored again afterwards, with each polar cell's own permittivity: 7 changes are off by 62%, 72% and 63% of their mean size; the sign is right in 8, 6 and 7 of 10.", "SrTiO₃'s permittivity between ±1 MV/cm at room temperature, from a fit that is probably extrapolated, and which of two directions in rutile a field lowers more, in r²SCAN+rVV10, PBEsol and the LDA: 1 value is off by 39%, 54% and 17%, or with signs 39%, 54% and 17% (mark 30%); the sign is right in 1, 1 and 1 of 1 (mark 100%). That misses.", "Undoped oxides' soft modes at room temperature, in r²SCAN+rVV10, PBEsol and the LDA: 11 values are off by a mean 17%, 27% and 15%, or with signs −14%, −27% and −9% (mark 15%). That misses.", "Undoped oxides' lattice constants at room temperature, in r²SCAN+rVV10, PBEsol and the LDA: 12 values are off by a mean 0.2%, 0.3% and 1.2%, or with signs −0.2%, −0.3% and −1.2% (mark 0.5%). That passes.", "Undoped oxides' optical permittivity, which for the first method is PBEsol's on its structure, in r²SCAN+rVV10, PBEsol and the LDA: 7 values are off by a mean 15%, 16% and 15%, or with signs 15%, 16% and 15% (mark 10%). That misses.", "Undoped oxides' gaps, mostly optical ones, in HSE06, the dielectric-dependent hybrid, r²SCAN+rVV10, PBEsol and the LDA: 18 values are off by a mean 8%, 6%, 29%, 42% and 40%, or with signs −2.6%, 3.0%, −29%, −42% and −40% (mark 10%); 11 changes are off by 38%, 20%, 38%, 48% and 43% of their mean size (mark 50%); the sign is right in 10, 11, 10, 9 and 10 of 11 (mark 80%). That passes.", "Undoped rutile TiO₂ is much too soft here. Its permittivity in r²SCAN+rVV10 is about 270 along a and 440 along c, against a measured 90 and 167 at room temperature, and 115 and 251 at 4 K (Samara and Peercy). So it probably turns polar too readily with strain or dopants. In PBEsol even the stress-free crystal distorts, by its vibration at (½, ½, ¼), which the real one doesn't.", "A ferroelectric cell's permittivity is that of one frozen domain. So a dopant or strain that makes it more polar can lower it here, and yet raise it at room temperature, by bringing the Curie point nearer. No such permittivity has a check against measurements.", "A finer k-mesh moved a soft mode's force constant by up to 0.1 eV/Å² in rutile, anatase and SrTiO₃, which is about 3% of a permittivity of 100, and 30% of one of 1,000. Equivalent axes can differ by as much. Four cases were repeated whole on finer meshes, which moved their gaps by under 1%.", "In the first 63 repeats in Quantum ESPRESSO, with other potentials, PBEsol's 1/ε differed by a median 3%. Soft crystals differed more: KTaO₃'s permittivity was about 330 here and 2,500 there, and BaO's 109 and 75.", "A doped cell is one arrangement, and not an average over them. So the arrangement, and the cell's shape, can decide the sign of a change, and of a trend with the share.", "The learned potential slightly favours polar forms. Of the first 135 cells that were searched again from another seed, two ended lower, by 1 and 4 meV per formula unit. "], "doubts": ["Some of these results are doubtful; see the notes after them."], "static_permittivity_along_a_b_c": {"r²SCAN+rVV10": [47.8, 47.8, 75.4], "PBEsol": [49.6, 49.6, 73.4], "LDA": [47.3, 47.3, 105]}, "mean_static_permittivity": {"r²SCAN+rVV10": 57.0, "PBEsol": 57.5, "LDA": 66.7}, "principal_static_permittivities": {"r²SCAN+rVV10": [25.4, 69.6, 76.0], "PBEsol": [24.7, 73.3, 74.5], "LDA": [27.7, 66.2, 106]}, "optical_permittivity_along_a_b_c": {"PBEsol on the r²SCAN+rVV10 structure": [6.14, 6.14, 6.87], "PBEsol": [6.06, 6.06, 6.81], "LDA": [6.23, 6.23, 6.96]}, "along c (the most polarisable axis in PBEsol)": {"static_permittivity's_numerical_range": {"r²SCAN+rVV10": [71.4, 80.3], "PBEsol": [69.6, 78.2], "LDA": [96.5, 117]}, "permittivity_between_fields_of_±1_MV_per_cm": {"r²SCAN+rVV10": 132, "PBEsol": 140, "LDA": 123}, "polarisation_gained_in_each_field_uC_per_cm2": {"r²SCAN+rVV10": [5.31, 17.91], "PBEsol": [5.28, 19.41], "LDA": [6.61, 14.99]}, "energy_stored_in_each_field_J_per_cm3": {"r²SCAN+rVV10": [2.5, 8.06], "PBEsol": [2.5, 8.64], "LDA": [3.02, 6.59]}}, "soft_mode_along_a_b_c_per_cm": {"r²SCAN+rVV10": [200, 200, 73], "PBEsol": [192, 192, 71], "LDA": [213, 213, 65]}, "its_share_of_the_ions'_permittivity": {"r²SCAN+rVV10": [0.15, 0.15, 0.32], "PBEsol": [0.1, 0.1, 0.27], "LDA": [0.36, 0.36, 0.55]}, "the_cell's_lowest_and_highest_optical_vibration_per_cm": {"PBEsol": [71, 832]}, "gap_eV": {"r²SCAN+rVV10": 2.31, "PBEsol": 1.92, "LDA": 1.88, "HSE06": 3.55, "dielectric-dependent hybrid": 3.41}, "dielectric-dependent_hybrid's_share_of_exact_exchange": 0.157, "space_group": {"r²SCAN+rVV10": "Pm, whose arrangement is itself polar", "PBEsol": "Pm, whose arrangement is itself polar", "LDA": "Pm, whose arrangement is itself polar"}, "a_b_c_A": {"r²SCAN+rVV10": [4.64, 4.64, 3.043], "PBEsol": [4.655, 4.655, 3.034], "LDA": [4.602, 4.602, 3.012]}, "angles_deg": {"r²SCAN+rVV10": [90.1, 89.9, 92.6], "PBEsol": [90.1, 89.9, 92.9], "LDA": [90.1, 89.9, 92.3]}, "volume_per_formula_unit_A3": {"r²SCAN+rVV10": 32.72, "PBEsol": 32.83, "LDA": 31.87}, "mean_polar_shift_of_Ti_along_a_b_c_A": {"r²SCAN+rVV10": [-0.039, 0.039, 0.005], "PBEsol": [-0.043, 0.043, 0.008], "LDA": [-0.037, 0.037, -0.003]}, "polarisation_of_the_ions'_shifts_by_formal_charges_uC_per_cm2": {"r²SCAN+rVV10": 8.1, "PBEsol": 8.8, "LDA": 7.8}, "what_explains_them_in_r²SCAN+rVV10": {"by_element": {"In": {"mean_bond_A": 2.145, "shortest_bond_A": 2.101, "coordination": 6.0, "largest_shift_A": 0.12, "mean_PBEsol_born_charge_along_a_b_c_e": [3.66, 3.66, 4.09]}, "Ti": {"mean_bond_A": 1.926, "shortest_bond_A": 1.744, "coordination": 5.3, "largest_shift_A": 0.38, "mean_PBEsol_born_charge_along_a_b_c_e": [5.56, 5.56, 6.41]}, "O": {"largest_shift_A": 0.24, "mean_PBEsol_born_charge_along_a_b_c_e": [-2.74, -2.74, -3.14]}}, "framework's_bonds": {"ideal": 69, "lost": 0, "new": 0}, "cations_on_the_sites_beside_each_anion_vacancy": ["Ti Ti Ti"], "valence_edge": {"over_the_mean_potential_at_the_oxygen_cores_eV": 122.7, "elements'_shares": {"O": 0.98}}, "conduction_edge": {"over_the_mean_potential_at_the_oxygen_cores_eV": 125.02, "elements'_shares": {"Ti": 0.86, "O": 0.09, "In": 0.05}}}, "changes": {"from": "rutile TiO₂, stress-free", "1000 over the mean static permittivity": {"r²SCAN+rVV10": 14.4, "PBEsol": 15.3, "LDA": 10.9, "methods_agree_on_the_sign": "yes"}, "the permittivity between fields of ±1 MV/cm along the most polarisable axis": {"r²SCAN+rVV10": -172.0, "PBEsol": -275.0, "LDA": -149.0, "methods_agree_on_the_sign": "yes"}, "the gap, in eV": {"r²SCAN+rVV10": 0.1, "PBEsol": 0.05, "LDA": 0.04, "HSE06": 0.15, "dielectric-dependent hybrid": 0.41, "methods_agree_on_the_sign": "yes"}}, "a_further_search": "A search three times as long as the first, from another seed, ended no more than 0.5 meV per formula unit lower in PBEsol.", "r²SCAN+rVV10_structure": {"cell_A": [[4.534, 4.534, 0.0], [4.743, -4.743, 0.007], [-0.007, 0.007, -9.129]], "fractional_positions": {"In": "0.0000 0.4954 0.8361; 0.5000 0.0199 0.8345", "Ti": "0.0000 0.4639 0.4983; 0.0000 0.4705 0.1735; 0.0000 0.9807 0.6598; 0.5000 0.0338 0.4963; 0.0000 0.9721 0.3254; 0.5000 0.9455 0.1733; 0.0000 0.0052 0.9949; 0.5000 0.5047 0.6681; 0.5000 0.5316 0.3589; 0.5000 0.5298 0.9798", "O": "0.0000 0.1790 0.8364; 0.0000 0.8142 0.8336; 0.2051 0.5029 0.6493; 0.0000 0.1962 0.4978; 0.0000 0.8091 0.4934; 0.2019 0.4911 0.3316; 0.0000 0.1941 0.1699; 0.0000 0.8008 0.1722; 0.2146 0.4900 0.0213; 0.5000 0.3330 0.8317; 0.2982 0.0106 0.6476; 0.7018 0.0106 0.6476; 0.5000 0.3174 0.4962; 0.3083 0.0085 0.3283; 0.6917 0.0085 0.3283; 0.3016 0.0049 0.0232; 0.6984 0.0049 0.0232; 0.5000 0.7000 0.8284; 0.5000 0.7085 0.4992; 0.5000 0.6735 0.1730; 0.7949 0.5029 0.6493; 0.7981 0.4911 0.3316; 0.7854 0.4900 0.0213"}}, "notes_on_the_results": {"doubts": ["In r²SCAN+rVV10, PBEsol and the LDA a field of 1 MV/cm seems to switch the cell to another polarisation or form, which may even lie slightly lower, so the permittivity between the fields includes that jump, and may not be reversible.", "In r²SCAN+rVV10, PBEsol and the LDA the cell is polar, so its permittivity may be a frozen ferroelectric's, and far from that at room temperature."]}, "run_times": ["a search with the learned potential PET-MAD, 4 runs (35 atoms): 203 to 300 s each on 16 vCPUs (AMD EPYC, Intel Xeon).", "a search with the learned potential PET-MAD, 3 runs (35 atoms): 186 to 274 s each on 32 vCPUs (AMD EPYC).", "PBEsol relaxation in VASP, 26 runs (35 atoms): 181 to 1,045 s each on 32 vCPUs (AMD EPYC, Intel Xeon).", "PBEsol forces on displaced atoms in VASP, 33 runs (35 atoms): 1,107 to 3,324 s each on 32 vCPUs (AMD EPYC, Intel Xeon).", "r²SCAN+rVV10 relaxation in VASP, 6 runs (35 atoms): 842 to 1,848 s each on 32 vCPUs (AMD EPYC, Intel Xeon).", "PBEsol permittivity and Born charges by perturbation theory in VASP, 4 runs (35 atoms): 1,508 to 4,542 s each on 32 vCPUs (AMD EPYC).", "r²SCAN+rVV10 forces on displaced atoms in VASP, 28 runs (35 atoms): 946 to 2,016 s each on 32 vCPUs (AMD EPYC, Intel Xeon).", "LDA relaxation in VASP, 5 runs (35 atoms): 350 to 1,110 s each on 32 vCPUs (AMD EPYC, Intel Xeon).", "LDA forces on displaced atoms in VASP, 15 runs (35 atoms): 142 to 2,682 s each on 32 vCPUs (AMD EPYC, Intel Xeon).", "r²SCAN+rVV10 relaxation under constant forces in VASP, 6 runs (35 atoms): 543 to 1,541 s each on 32 vCPUs (AMD EPYC, Intel Xeon).", "r²SCAN+rVV10 levels on a fine mesh in VASP (35 atoms): 689 s on 32 vCPUs (AMD EPYC).", "PBEsol relaxation under constant forces in VASP, 3 runs (35 atoms): 435 to 1,242 s each on 32 vCPUs (AMD EPYC).", "PBEsol levels on a fine mesh in VASP, 5 runs (35 atoms): 237 to 619 s each on 32 vCPUs (AMD EPYC, Intel Xeon).", "LDA permittivity and Born charges by perturbation theory in VASP (35 atoms): 1,098 s on 32 vCPUs (AMD EPYC).", "LDA relaxation under constant forces in VASP, 2 runs (35 atoms): 311 to 891 s each on 32 vCPUs (AMD EPYC, Intel Xeon).", "LDA levels on a fine mesh in VASP (35 atoms): 563 s on 32 vCPUs (AMD EPYC).", "HSE06 single point in VASP, 4 runs (35 atoms): 577 to 1,725 s each on 32 vCPUs (AMD EPYC, Intel Xeon).", "dielectric-dependent hybrid single point in VASP (35 atoms): 961 s on 32 vCPUs (Intel Xeon)."]}